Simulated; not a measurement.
{"formula": "La6PdAu2N", "space_group": "P2_1/c", "property": "Bader charges", "method": {"name": "r²SCAN, with Bader's analysis of the density", "program": "our DFT code", "known_error": "In our tests on over 100 crystals, our DFT code's and VASP's mean charges of an element differed by 0.01 e in the median, and by about 0.3 e at most, in perchlorates, where our DFT code's match a calculation with all the electrons."}, "notes": ["A Bader charge is not an oxidation state: in a salt it's usually smaller, and in an alloy it also counts how the atoms share the space.", "Our own script averages the atoms' charges, and gives any maximum of the density on a bond between two like atoms of a non-metal or metalloid to those atoms.", "Electrons between the atoms, as in an electride, count as an atom's unless the density has a maximum there.", "The values leave out spin–orbit coupling."], "caution": "The crystal's structure or ground state is in some doubt; see the notes after the results.", "values": {"mean_charges_e": {"La": 1.22, "Pd": -1.55, "Au": -1.96, "N": -1.85}, "mean_basin_volumes_Å3": {"La": 26.9, "Pd": 30.8, "Au": 37.8, "N": 15.8}}, "structure": {"cell": {"a": 6.944, "b": 7.649, "c": 12.564, "beta": 121.69}, "sites": [["La", "4e", 0.1359, 0.0333, 0.2688], ["La", "4e", 0.2571, 0.669, 0.0634], ["La", "4e", 0.3958, 0.2114, 0.0603], ["Pd", "2a", 0, 0, 0], ["Au", "4e", 0.3187, 0.0973, 0.7652], ["N", "2d", 0.5, 0, 0.5]], "relaxed_in": "r²SCAN", "starting_structure": "a calculated one from the Alexandria database"}, "ground_state": {"method": "r²SCAN", "program": "our DFT code", "energy_above_hull_meV_per_atom": 59, "magnetic_order": "ferromagnetic", "kind_of_order_is_decided_in_this_method": false}, "notes_on_the_results": {"notes": ["The remaining notes are on the crystal's structure and ground state.", "The magnetic order is undecided, since the lowest states are too close to rank with confidence. DFT often gives a metal weak moments that the real one lacks, so this one's may not be real."]}, "run_times": {"this_property": ["Our DFT code, r²SCAN single point with Bader charges (20 atoms, 168 k-points, spin-polarised): 5.8 min on 16 vCPUs (Intel Xeon)."]}}